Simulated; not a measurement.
{"formula": "Ba2SrWO6", "space_group": "C2/m", "property": "Seebeck coefficient against doping and temperature", "of": {"carriers": "electrons"}, "method": {"name": "Boltzmann equation at a constant relaxation time, on r²SCAN's bands with spin–orbit coupling", "program": "The DFT code and BoltzTraP2 26.3.1", "known_error": "In our only tests with gaps over 1 eV in r²SCAN, on three oxides and TiCoSb, whose gaps reach 2.2 eV, it fell short of all 14 measured coefficients, typically by a third."}, "notes": ["BoltzTraP2 interpolated the bands from 258 k-points that symmetry leaves distinct, and misses further points near the edges by about 1 meV.", "Each mass is that of one parabolic band with as many electrons and the same conductivity or Seebeck coefficient.", "The values without an axis are for grains of all orientations side by side. In so low a symmetry the axes are the conductivity's principal ones, which are found anew at each doping and temperature.", "While one sign of carrier conducts, the coefficient depends on how the relaxation time changes with energy, and not on its length. The second set of values has scattering in proportion to the density of states, which in doped crystals missed measurements by more, nearly always falling short, and sometimes had the wrong sign.", "The highest power factor is sought among the dopings of 10¹⁷ to 10²¹ per cm³ that give the coefficient the carriers' own sign, and leave the Fermi level within 0.5 eV of the gap.", "Doping only moves the Fermi level in the static crystal's bands, which is crude at 10²¹ per cm³. Phonon drag and polarons are left out, and whether the crystal can be so doped or so heated isn't calculated.", "The remaining notes are on the crystal's structure and ground state.", "In a wide-gap oxide of Ti, V, Nb, Ta, Mo or W, the gap in r²SCAN is typically 0 to 15% below the measured edge of absorption, by our tests."], "values": {"net_doping_per_cm3": [1e+18, 1e+19, 1e+20, 1e+21], "seebeck_coefficient_microvolt_per_K": {"300 K": [-532, -338, -176, -66], "600 K": [-664, -466, -277, -117], "900 K": [-725, -527, -331, -150]}, "seebeck_coefficient_with_scattering_by_density_of_states_microvolt_per_K": {"300 K": [-439, -245, -84, -27], "600 K": [-557, -360, -177, -51], "900 K": [-630, -432, -240, -78]}, "seebeck_coefficient_by_axis_microvolt_per_K": {"best conducting": {"300 K": [-523, -329, -166, -64], "600 K": [-653, -456, -268, -114], "900 K": [-718, -520, -325, -146]}, "second": {"300 K": [-525, -331, -168, -64], "600 K": [-656, -459, -270, -115], "900 K": [-719, -521, -326, -147]}, "third": {"300 K": [-571, -378, -214, -71], "600 K": [-695, -497, -303, -125], "900 K": [-744, -546, -348, -159]}}, "conductivity_over_relaxation_time_1e18_per_ohm_m_s": {"300 K": [0.03, 0.3, 2.9, 26], "600 K": [0.027, 0.27, 2.7, 23], "900 K": [0.023, 0.23, 2.3, 20]}, "conductivity_over_relaxation_time_by_axis_1e18_per_ohm_m_s": {"best conducting": {"300 K": [0.041, 0.4, 3.8, 29], "600 K": [0.034, 0.33, 3.2, 26], "900 K": [0.027, 0.27, 2.7, 22]}, "second": {"300 K": [0.035, 0.35, 3.3, 26], "600 K": [0.03, 0.29, 2.9, 24], "900 K": [0.024, 0.24, 2.4, 20]}, "third": {"300 K": [0.015, 0.15, 1.7, 21], "600 K": [0.018, 0.18, 1.9, 19], "900 K": [0.018, 0.18, 1.8, 16]}}, "fermi_level_above_the_conduction_band_bottom_eV": {"300 K": [-0.09, -0.02, 0.05, 0.2], "600 K": [-0.25, -0.13, 0.0, 0.17], "900 K": [-0.44, -0.26, -0.08, 0.14]}, "conductivity_mass_in_electron_masses": {"300 K": [0.93, 0.93, 0.96, 1.1], "600 K": [1.0, 1.0, 1.1, 1.2], "900 K": [1.2, 1.2, 1.2, 1.4]}, "seebeck_mass_in_electron_masses": {"300 K": [1.3, 1.4, 1.7, 2.3], "600 K": [1.9, 1.9, 2.0, 2.2], "900 K": [2.0, 2.0, 2.0, 2.0]}, "highest_power_factor_over_relaxation_time_1e10_W_per_m_K2_s": {"300 K": 12, "600 K": 33, "900 K": 45}, "doping_at_that_power_factor_per_cm3": {"300 K": 4e+20, "600 K": 7e+20, "900 K": 8e+20}, "seebeck_coefficient_at_that_power_factor_microvolt_per_K": {"300 K": -100, "600 K": -141, "900 K": -170}, "gap_of_these_bands_eV": 3.3}, "structure": {"cell": {"a": 10.444, "b": 6.036, "c": 6.138, "beta": 125.03}, "sites": [["Ba", "4i", 0.2477, 0, 0.7409], ["Sr", "2a", 0, 0, 0], ["W", "2d", 0, 0.5, 0.5], ["O", "4i", 0.2815, 0, 0.2089], ["O", "8j", 0.0404, 0.2749, 0.3233]], "relaxed_in": "r²SCAN", "starting_structure": "a calculated one from the Materials Project"}, "ground_state": {"method": "r²SCAN", "program": "dft", "energy_above_hull_meV_per_atom": 0, "magnetic_order": "none"}, "notes_on_the_results": {"notes": ["The bands have a gap of 3.30 eV, against a gap of 3.32 eV without spin–orbit coupling.", "Within 0.3 eV of their bottom, the conduction bands have minima at the zone-boundary point k = (1, 0, 0) (one valley) and at the zone-boundary point k = (0.5, 0.5, −0.5) (2 valleys, 0.07 eV higher). Here k is in the reciprocal axes of the conventional cell. Valleys with a barrier of under 15 meV between them count as one."]}, "run_times": {"this_property": ["r²SCAN+SOC single point with band energies, 3 runs (10 atoms, 4×4×4 k-mesh): from 10 s (bands at 22 k-points) to 32 s (bands at 208 k-points) on 16 vCPUs (AMD EPYC), summing to 57 s.", "BoltzTraP2, band interpolation and Boltzmann transport (10 atoms, 12 bands, 258 irreducible k-points): 8 s on 4 vCPUs (AMD EPYC).", "BoltzTraP2, band interpolation and search for valleys (10 atoms, 12 bands, 258 irreducible k-points): 3 s on 4 vCPUs (AMD EPYC).", "Together these used 16 vCPU-minutes."]}}